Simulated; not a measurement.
{"material": "amorphous Si₃N₄ on GaN", "family": "amorphous insulators on GaN and silicon carbide", "design": {"channel": "GaN", "host": "Si", "guest": null, "share": 0.4, "nitrogen": 1}, "what": "one periodic stack of amorphous Si₃N₄ and GaN(0001), with two interfaces", "formula": "Ga120H18N206Si60", "method": "Quenched from the melt with the learned potential PET-MAD, and partly relaxed in r²SCAN with the channel's inner planes held. The barriers use this stack's line-up, HSE06 edges for the channel, and dielectric-dependent PBE0 edges for the vibrating glass. The channel is two mirrored halves, whose backs are capped with hydrogen and face each other across a gap.", "check_against_measurements": {"summary": "Barriers for holes were compared with 18 photoemission values from three groups, mostly of simple oxides on GaN. A change of insulator within one group's values was 0.63 eV off, against 1.03 eV for predicting no change, but among the metal oxides alone it was hardly better than predicting no change. Barriers for electrons failed the same check (1.6 eV off, no better than no change), and oxynitrides, the interface's own dipole and the other properties are unchecked.", "properties": {"barrier for holes": {"bar": "missed, with an error in a change of 0.63 eV, where 0.5 was allowed and predicting no change gives 1.03", "least_change_taken_as_resolved": "0.65 eV"}}, "failed": {"barrier for electrons": "an error in a change of 1.63 eV, against a bar of 0.50 and 1.60 for predicting no change"}}, "known_limit": "Against 12 measured cases on GaN and SiC, ten of this method's conduction edges were within about 0.8 eV, as often high as low. MgO's was about 3 eV too low, and that of an oxide of Al and Ti 1.5 eV too high. So a change in the barrier for electrons between insulators was no better than predicting none.", "caveats": ["By our own rule, a cell is partly crystallised if its cations' strongest Bragg peak is over half a perfect crystal's. Glassy ones have 0.15 to 0.4 of it, and some lie between.", "The hybrid's gaps of these glasses can miss those of real films by about 2 eV either way. Silica's is 9.9 eV against a measured 8.9 (Afanas'ev and Stesmans, 2000), and MgO's barriers on GaN are 2.3 eV for holes and 0.1 for electrons, against a measured 1.2 and 2.8 (Supardan and colleagues, 2019)."], "against_photoemission": "In this design's mean, the barrier for holes is 0.41 eV above one group's measured value.", "quench_ps": 13.8, "partly_crystallised": false, "strongest_bragg_peak_of_the_cations": 0.227, "barriers_ev": {"electrons": 2.298, "holes": -0.797}, "r2scan_gap_at_one_k_point_ev": 0.563, "largest_force_left_ev_angstrom": 0.071, "structure_from_learned_potential": {"lattice_angstrom": [[9.567, 5.524, 0.0], [-9.567, 5.524, 0.0], [0.0, 0.0, 45.989]], "sites_fractional": [["Ga", 0.987, 0.4789, 0.61], ["Ga", 0.1581, 0.8202, 0.6079], ["Ga", 0.0016, 0.0008, 0.6119], ["Ga", 0.1659, 0.3371, 0.6085], ["Ga", 0.3433, 0.6648, 0.6121], ["Ga", 0.3339, 0.1585, 0.6085], ["Ga", 0.4925, 0.486, 0.6131], ["Ga", 0.6664, 0.8381, 0.6084], ["Ga", 0.4856, 0.9922, 0.6128], ["Ga", 0.6814, 0.3332, 0.61], ["Ga", 0.8384, 0.6662, 0.6128], ["Ga", 0.827, 0.1728, 0.6071], ["N", 0.1647, 0.6512, 0.5982], ["N", 0.3254, 0.9889, 0.5949], ["N", 0.1681, 0.1678, 0.5969], ["N", 0.3388, 0.4995, 0.5953], ["N", 0.4992, 0.8349, 0.5967], ["N", 0.5077, 0.3293, 0.5978], ["N", 0.6649, 0.664, 0.6009], ["N", 0.8336, 0.004, 0.5971], ["N", 0.6522, 0.1545, 0.5957], ["N", 0.8361, 0.5046, 0.5947], ["N", 0.9958, 0.8327, 0.596], ["N", 0.9969, 0.3256, 0.5933], ["Ga", 0.1666, 0.6635, 0.5544], ["Ga", 0.333, 0.9986, 0.5531], ["Ga", 0.1665, 0.1668, 0.554], ["Ga", 0.3345, 0.5004, 0.5536], ["Ga", 0.499, 0.8339, 0.5538], ["Ga", 0.5016, 0.3335, 0.5542], ["Ga", 0.6665, 0.665, 0.5548], ["Ga", 0.8345, 0.001, 0.5536], ["Ga", 0.6635, 0.1646, 0.5533], ["Ga", 0.834, 0.5012, 0.5531], ["Ga", 0.999, 0.8331, 0.5538], ["Ga", 0.0004, 0.3333, 0.5519], ["N", 0.0, 0.5, 0.5397], ["N", 0.1667, 0.8333, 0.5397], ["N", 0.0, 0.0, 0.5397], ["N", 0.1667, 0.3333, 0.5397], ["N", 0.3333, 0.6667, 0.5397], ["N", 0.3333, 0.1667, 0.5397], ["N", 0.5, 0.5, 0.5397], ["N", 0.6667, 0.8333, 0.5397], ["N", 0.5, 0.0, 0.5397], ["N", 0.6667, 0.3333, 0.5397], ["N", 0.8333, 0.6667, 0.5397], ["N", 0.8333, 0.1667, 0.5397], ["Ga", 0.0, 0.5, 0.4971], ["Ga", 0.1667, 0.8333, 0.4971], ["Ga", 0.0, 0.0, 0.4971], ["Ga", 0.1667, 0.3333, 0.4971], ["Ga", 0.3333, 0.6667, 0.4971], ["Ga", 0.3333, 0.1667, 0.4971], ["Ga", 0.5, 0.5, 0.4971], ["Ga", 0.6667, 0.8333, 0.4971], ["Ga", 0.5, 0.0, 0.4971], ["Ga", 0.6667, 0.3333, 0.4971], ["Ga", 0.8333, 0.6667, 0.4971], ["Ga", 0.8333, 0.1667, 0.4971], ["N", 0.1667, 0.6667, 0.4832], ["N", 0.3333, 1.0, 0.4832], ["N", 0.1667, 0.1667, 0.4832], ["N", 0.3333, 0.5, 0.4832], ["N", 0.5, 0.8333, 0.4832], ["N", 0.5, 0.3333, 0.4832], ["N", 0.6667, 0.6667, 0.4832], ["N", 0.8333, 1.0, 0.4832], ["N", 0.6667, 0.1667, 0.4832], ["N", 0.8333, 0.5, 0.4832], ["N", 0.0, 0.8333, 0.4832], ["N", 1.0, 0.3333, 0.4832], ["Ga", 0.1667, 0.6667, 0.4407], ["Ga", 0.3333, 1.0, 0.4407], ["Ga", 0.1667, 0.1667, 0.4407], ["Ga", 0.3333, 0.5, 0.4407], ["Ga", 0.5, 0.8333, 0.4407], ["Ga", 0.5, 0.3333, 0.4407], ["Ga", 0.6667, 0.6667, 0.4407], ["Ga", 0.8333, 1.0, 0.4407], ["Ga", 0.6667, 0.1667, 0.4407], ["Ga", 0.8333, 0.5, 0.4407], ["Ga", 0.0, 0.8333, 0.4407], ["Ga", 1.0, 0.3333, 0.4407], ["N", 0.0, 0.5, 0.4268], ["N", 0.1667, 0.8333, 0.4268], ["N", 0.0, 0.0, 0.4268], ["N", 0.1667, 0.3333, 0.4268], ["N", 0.3333, 0.6667, 0.4268], ["N", 0.3333, 0.1667, 0.4268], ["N", 0.5, 0.5, 0.4268], ["N", 0.6667, 0.8333, 0.4268], ["N", 0.5, 0.0, 0.4268], ["N", 0.6667, 0.3333, 0.4268], ["N", 0.8333, 0.6667, 0.4268], ["N", 0.8333, 0.1667, 0.4268], ["Ga", 0.0, 0.5, 0.3842], ["Ga", 0.1667, 0.8333, 0.3842], ["Ga", 0.0, 0.0, 0.3842], ["Ga", 0.1667, 0.3333, 0.3842], ["Ga", 0.3333, 0.6667, 0.3842], ["Ga", 0.3333, 0.1667, 0.3842], ["Ga", 0.5, 0.5, 0.3842], ["Ga", 0.6667, 0.8333, 0.3842], ["Ga", 0.5, 0.0, 0.3842], ["Ga", 0.6667, 0.3333, 0.3842], ["Ga", 0.8333, 0.6667, 0.3842], ["Ga", 0.8333, 0.1667, 0.3842], ["N", 0.1667, 0.6667, 0.3703], ["N", 0.3333, 1.0, 0.3703], ["N", 0.1667, 0.1667, 0.3703], ["N", 0.3333, 0.5, 0.3703], ["N", 0.5, 0.8333, 0.3703], ["N", 0.5, 0.3333, 0.3703], ["N", 0.6667, 0.6667, 0.3703], ["N", 0.8333, 1.0, 0.3703], ["N", 0.6667, 0.1667, 0.3703], ["N", 0.8333, 0.5, 0.3703], ["N", 0.0, 0.8333, 0.3703], ["N", 1.0, 0.3333, 0.3703], ["H", 0.3333, 1.0, 0.3481], ["H", 0.1667, 0.1667, 0.3481], ["H", 0.3333, 0.5, 0.3481], ["H", 0.5, 0.8333, 0.3481], ["H", 0.6667, 0.6667, 0.3481], ["H", 0.6667, 0.1667, 0.3481], ["H", 0.8333, 0.5, 0.3481], ["H", 0.0, 0.8333, 0.3481], ["H", 1.0, 0.3333, 0.3481], ["Ga", 0.0019, 0.5041, 0.9969], ["Ga", 0.1656, 0.8403, 0.9975], ["Ga", 0.0063, 0.0056, 0.0032], ["Ga", 0.1832, 0.3465, 0.003], ["Ga", 0.3393, 0.6779, 0.9983], ["Ga", 0.3336, 0.1762, 0.0043], ["Ga", 0.5111, 0.5157, 0.0], ["Ga", 0.6744, 0.8535, 0.9996], ["Ga", 0.4992, 0.0066, 0.996], ["Ga", 0.6727, 0.3392, 0.0061], ["Ga", 0.8402, 0.6795, 0.9996], ["Ga", 0.8524, 0.1754, 0.9982], ["N", 0.1672, 0.6721, 0.0116], ["N", 0.3377, 0.0088, 0.0125], ["N", 0.1706, 0.1729, 0.0172], ["N", 0.3458, 0.5169, 0.015], ["N", 0.5023, 0.846, 0.0138], ["N", 0.5052, 0.3406, 0.0139], ["N", 0.6756, 0.6838, 0.0133], ["N", 0.8418, 0.0113, 0.0153], ["N", 0.6747, 0.1707, 0.0101], ["N", 0.8366, 0.5076, 0.0138], ["N", 0.0054, 0.8391, 0.0158], ["N", 0.0098, 0.3439, 0.0134], ["Ga", 0.167, 0.6672, 0.0551], ["Ga", 0.3335, 0.9993, 0.056], ["Ga", 0.1661, 0.1667, 0.0586], ["Ga", 0.3353, 0.5032, 0.0569], ["Ga", 0.4998, 0.8341, 0.0559], ["Ga", 0.4998, 0.3349, 0.0577], ["Ga", 0.6686, 0.6698, 0.056], ["Ga", 0.834, 0.0009, 0.0571], ["Ga", 0.6672, 0.1643, 0.0561], ["Ga", 0.8363, 0.5033, 0.0569], ["Ga", 0.0011, 0.8337, 0.0571], ["Ga", 0.0009, 0.335, 0.0562], ["N", 0.0, 0.5, 0.0704], ["N", 0.1667, 0.8333, 0.0704], ["N", 0.0, 0.0, 0.0704], ["N", 0.1667, 0.3333, 0.0704], ["N", 0.3333, 0.6667, 0.0704], ["N", 0.3333, 0.1667, 0.0704], ["N", 0.5, 0.5, 0.0704], ["N", 0.6667, 0.8333, 0.0704], ["N", 0.5, 0.0, 0.0704], ["N", 0.6667, 0.3333, 0.0704], ["N", 0.8333, 0.6667, 0.0704], ["N", 0.8333, 0.1667, 0.0704], ["Ga", 0.0, 0.5, 0.1129], ["Ga", 0.1667, 0.8333, 0.1129], ["Ga", 0.0, 0.0, 0.1129], ["Ga", 0.1667, 0.3333, 0.1129], ["Ga", 0.3333, 0.6667, 0.1129], ["Ga", 0.3333, 0.1667, 0.1129], ["Ga", 0.5, 0.5, 0.1129], ["Ga", 0.6667, 0.8333, 0.1129], ["Ga", 0.5, 0.0, 0.1129], ["Ga", 0.6667, 0.3333, 0.1129], ["Ga", 0.8333, 0.6667, 0.1129], ["Ga", 0.8333, 0.1667, 0.1129], ["N", 0.1667, 0.6667, 0.1269], ["N", 0.3333, 1.0, 0.1269], ["N", 0.1667, 0.1667, 0.1269], ["N", 0.3333, 0.5, 0.1269], ["N", 0.5, 0.8333, 0.1269], ["N", 0.5, 0.3333, 0.1269], ["N", 0.6667, 0.6667, 0.1269], ["N", 0.8333, 1.0, 0.1269], ["N", 0.6667, 0.1667, 0.1269], ["N", 0.8333, 0.5, 0.1269], ["N", 0.0, 0.8333, 0.1269], ["N", 1.0, 0.3333, 0.1269], ["Ga", 0.1667, 0.6667, 0.1694], ["Ga", 0.3333, 1.0, 0.1694], ["Ga", 0.1667, 0.1667, 0.1694], ["Ga", 0.3333, 0.5, 0.1694], ["Ga", 0.5, 0.8333, 0.1694], ["Ga", 0.5, 0.3333, 0.1694], ["Ga", 0.6667, 0.6667, 0.1694], ["Ga", 0.8333, 1.0, 0.1694], ["Ga", 0.6667, 0.1667, 0.1694], ["Ga", 0.8333, 0.5, 0.1694], ["Ga", 0.0, 0.8333, 0.1694], ["Ga", 1.0, 0.3333, 0.1694], ["N", 0.0, 0.5, 0.1833], ["N", 0.1667, 0.8333, 0.1833], ["N", 0.0, 0.0, 0.1833], ["N", 0.1667, 0.3333, 0.1833], ["N", 0.3333, 0.6667, 0.1833], ["N", 0.3333, 0.1667, 0.1833], ["N", 0.5, 0.5, 0.1833], ["N", 0.6667, 0.8333, 0.1833], ["N", 0.5, 0.0, 0.1833], ["N", 0.6667, 0.3333, 0.1833], ["N", 0.8333, 0.6667, 0.1833], ["N", 0.8333, 0.1667, 0.1833], ["Ga", 0.0, 0.5, 0.2259], ["Ga", 0.1667, 0.8333, 0.2259], ["Ga", 0.0, 0.0, 0.2259], ["Ga", 0.1667, 0.3333, 0.2259], ["Ga", 0.3333, 0.6667, 0.2259], ["Ga", 0.3333, 0.1667, 0.2259], ["Ga", 0.5, 0.5, 0.2259], ["Ga", 0.6667, 0.8333, 0.2259], ["Ga", 0.5, 0.0, 0.2259], ["Ga", 0.6667, 0.3333, 0.2259], ["Ga", 0.8333, 0.6667, 0.2259], ["Ga", 0.8333, 0.1667, 0.2259], ["N", 0.1667, 0.6667, 0.2398], ["N", 0.3333, 1.0, 0.2398], ["N", 0.1667, 0.1667, 0.2398], ["N", 0.3333, 0.5, 0.2398], ["N", 0.5, 0.8333, 0.2398], ["N", 0.5, 0.3333, 0.2398], ["N", 0.6667, 0.6667, 0.2398], ["N", 0.8333, 1.0, 0.2398], ["N", 0.6667, 0.1667, 0.2398], ["N", 0.8333, 0.5, 0.2398], ["N", 0.0, 0.8333, 0.2398], ["N", 1.0, 0.3333, 0.2398], ["H", 0.3333, 1.0, 0.262], ["H", 0.1667, 0.1667, 0.262], ["H", 0.3333, 0.5, 0.262], ["H", 0.5, 0.8333, 0.262], ["H", 0.6667, 0.6667, 0.262], ["H", 0.6667, 0.1667, 0.262], ["H", 0.8333, 0.5, 0.262], ["H", 0.0, 0.8333, 0.262], ["H", 1.0, 0.3333, 0.262], ["N", 0.5913, 0.2458, 0.8372], ["N", 0.0637, 0.5466, 0.8006], ["N", 0.4031, 0.2466, 0.8765], ["N", 0.68, 0.7267, 0.6859], ["N", 0.2426, 0.3746, 0.8676], ["N", 0.6534, 0.1743, 0.6882], ["Si", 0.7952, 0.817, 0.7154], ["Si", 0.5709, 0.4522, 0.723], ["Si", 0.8003, 0.411, 0.7624], ["N", 0.5156, 0.5077, 0.9599], ["N", 0.4748, 0.2855, 0.7872], ["N", 0.7054, 0.5316, 0.8209], ["N", 0.8636, 0.7076, 0.7112], ["Si", 0.8229, 0.9638, 0.7738], ["N", 0.2344, 0.7618, 0.9124], ["Si", 0.1089, 0.7013, 0.8857], ["N", 0.4316, 0.6688, 0.6511], ["Si", 0.8896, 0.5747, 0.9403], ["N", 0.501, 0.8183, 0.9097], ["Si", 0.7847, 0.0651, 0.938], ["N", 0.2093, 0.5352, 0.7446], ["N", 0.7246, 0.4543, 0.9277], ["Si", 0.3575, 0.2215, 0.7567], ["N", 0.5133, 0.85, 0.7008], ["N", 0.9575, 0.8764, 0.9096], ["Si", 0.1009, 0.2153, 0.7772], ["N", 0.2662, 0.519, 0.8136], ["N", 0.953, 0.4743, 0.9563], ["Si", 0.5577, 0.1442, 0.9279], ["N", 0.9508, 0.6154, 0.9044], ["Si", 0.574, 0.1956, 0.72], ["N", 0.3831, 0.7124, 0.9584], ["N", 0.8235, 0.3329, 0.6381], ["N", 0.5285, 0.7838, 0.8181], ["Si", 0.0107, 0.0196, 0.8263], ["N", 0.2512, 0.0423, 0.7574], ["Si", 0.0247, 0.678, 0.6675], ["N", 0.6599, 0.9982, 0.8529], ["Si", 0.3237, 0.2531, 0.6665], ["N", 0.2316, 0.3199, 0.9655], ["Si", 0.7547, 0.6168, 0.6821], ["N", 0.5278, 0.5806, 0.7877], ["Si", 0.4802, 0.1532, 0.8097], ["Si", 0.7353, 0.3973, 0.8314], ["Si", 0.2109, 0.8993, 0.8313], ["N", 0.9513, 0.5383, 0.7453], ["Si", 0.6683, 0.6167, 0.8507], ["N", 0.4134, 0.4133, 0.6528], ["N", 0.1304, 0.1975, 0.8144], ["Si", 0.1848, 0.6242, 0.827], ["Si", 0.1848, 0.9033, 0.7317], ["Si", 0.8104, 0.2702, 0.6713], ["N", 0.0094, 0.0127, 0.8638], ["Si", 0.6298, 0.0917, 0.7621], ["N", 0.8662, 0.6419, 0.6536], ["N", 0.3204, 0.1209, 0.6495], ["N", 0.7541, 0.0581, 0.7657], ["Si", 0.4736, 0.1503, 0.8637], ["N", 0.9129, 0.9818, 0.7043], ["Si", 0.0902, 0.9547, 0.7751], ["Si", 0.4225, 0.8516, 0.7315], ["Si", 0.5189, 0.8638, 0.9459], ["N", 0.7763, 0.9982, 0.9043], ["N", 0.6771, 0.9394, 0.9626], ["Si", 0.4478, 0.8583, 0.7983], ["N", 0.1518, 0.812, 0.6488], ["N", 0.1255, 0.8357, 0.8644], ["Si", 0.3265, 0.2056, 0.9106], ["N", 0.0315, 0.814, 0.7534], ["Si", 0.0901, 0.1796, 0.9489], ["Si", 0.4346, 0.4171, 0.8741], ["Si", 0.2974, 0.4515, 0.7316], ["N", 0.8812, 0.7021, 0.9596], ["Si", 0.2806, 0.9606, 0.6638], ["Si", 0.9996, 0.8675, 0.9461], ["Si", 0.1588, 0.496, 0.7796], ["N", 0.6959, 0.2581, 0.7469], ["N", 0.9239, 0.2112, 0.6784], ["N", 0.6508, 0.5171, 0.8791], ["Si", 0.2758, 0.9141, 0.9317], ["N", 0.7366, 0.7908, 0.86], ["N", 0.5352, 0.0854, 0.8922], ["Si", 0.106, 0.3116, 0.6775], ["Si", 0.0974, 0.9507, 0.8856], ["Si", 0.0657, 0.0179, 0.685], ["Si", 0.9095, 0.3277, 0.9355], ["Si", 0.6014, 0.4763, 0.7898], ["Si", 0.1134, 0.6034, 0.7252], ["N", 0.2444, 0.0229, 0.9089], ["Si", 0.7827, 0.5018, 0.8913], ["N", 0.9953, 0.3517, 0.9012], ["N", 0.4633, 0.2703, 0.7257], ["N", 0.9955, 0.3269, 0.8392], ["N", 0.8369, 0.9479, 0.8119], ["N", 0.4694, 0.2329, 0.9371], ["Si", 0.8547, 0.9143, 0.8859], ["N", 0.4824, 0.5469, 0.7319], ["Si", 0.5649, 0.7743, 0.6741], ["N", 0.0914, 0.9288, 0.8115], ["N", 0.1554, 0.8728, 0.9577], ["N", 0.1624, 0.4072, 0.646], ["N", 0.9707, 0.9923, 0.6523], ["Si", 0.4497, 0.6045, 0.8175], ["N", 0.4605, 0.7839, 0.7628], ["N", 0.242, 0.7841, 0.7296], ["Si", 0.692, 0.8876, 0.8352], ["N", 0.247, 0.4488, 0.6964], ["N", 0.4956, 0.0294, 0.7343], ["Si", 0.3296, 0.684, 0.9215], ["N", 0.4548, 0.9865, 0.9492], ["N", 0.1791, 0.9569, 0.6961], ["N", 0.0306, 0.3218, 0.7793], ["N", 0.7986, 0.3607, 0.7993], ["Si", 0.5583, 0.4158, 0.935], ["N", 0.003, 0.0437, 0.7675], ["N", 0.1708, 0.1983, 0.6844], ["N", 0.5155, 0.0354, 0.7921], ["N", 0.0492, 0.5786, 0.6906], ["Si", 0.1588, 0.337, 0.8356], ["N", 0.2824, 0.7963, 0.8171], ["Si", 0.5673, 0.9963, 0.6776], ["Si", 0.1595, 0.3582, 0.8997], ["N", 0.6852, 0.953, 0.6593], ["N", 0.2613, 0.5084, 0.9212], ["Si", 0.355, 0.4537, 0.9428], ["N", 0.424, 0.409, 0.913], ["N", 0.1577, 0.2112, 0.9146], ["N", 0.4364, 0.9651, 0.6549], ["N", 0.8299, 0.426, 0.8633], ["N", 0.357, 0.0534, 0.8359], ["Si", 0.5541, 0.6891, 0.7579], ["Si", 0.8927, 0.6561, 0.7435], ["Si", 0.9502, 0.3645, 0.806], ["N", 0.7311, 0.8055, 0.7506], ["N", 0.6518, 0.4545, 0.6929], ["N", 0.0147, 0.014, 0.9624], ["N", 0.1232, 0.5867, 0.8623], ["Si", 0.8585, 0.0267, 0.6721], ["N", 0.7139, 0.5145, 0.7583], ["N", 0.7309, 0.1943, 0.9359], ["Si", 0.6084, 0.9691, 0.8868], ["Si", 0.9779, 0.4167, 0.8681], ["Si", 0.3268, 0.5024, 0.6624], ["N", 0.9415, 0.2025, 0.9538], ["N", 0.4886, 0.5432, 0.8471], ["N", 0.2525, 0.3043, 0.755]]}, "structure_after_r2scan": {"lattice_angstrom": [[9.567, 5.524, 0.0], [-9.567, 5.524, 0.0], [0.0, 0.0, 45.989]], "sites_fractional": [["Ga", 0.9851, 0.4764, 0.6105], ["Ga", 0.1557, 0.8171, 0.6083], ["Ga", 0.9996, 0.9984, 0.6117], ["Ga", 0.1634, 0.334, 0.6083], ["Ga", 0.3411, 0.6619, 0.6122], ["Ga", 0.3318, 0.1559, 0.609], ["Ga", 0.4895, 0.4832, 0.6136], ["Ga", 0.6653, 0.8389, 0.6101], ["Ga", 0.4832, 0.9897, 0.6128], ["Ga", 0.6797, 0.3309, 0.6103], ["Ga", 0.8358, 0.6633, 0.6129], ["Ga", 0.8252, 0.1722, 0.6077], ["N", 0.1632, 0.6491, 0.5981], ["N", 0.323, 0.9864, 0.595], ["N", 0.1671, 0.1655, 0.5967], ["N", 0.3368, 0.4969, 0.5952], ["N", 0.4978, 0.8328, 0.5969], ["N", 0.5056, 0.3269, 0.598], ["N", 0.6627, 0.6632, 0.6012], ["N", 0.832, 0.003, 0.5971], ["N", 0.6502, 0.1521, 0.5956], ["N", 0.8342, 0.5021, 0.5946], ["N", 0.9942, 0.8302, 0.596], ["N", 0.9949, 0.3239, 0.5932], ["Ga", 0.1663, 0.6631, 0.5546], ["Ga", 0.3327, 0.9983, 0.5533], ["Ga", 0.1664, 0.1665, 0.5541], ["Ga", 0.3344, 0.5003, 0.5537], ["Ga", 0.4992, 0.8338, 0.5541], ["Ga", 0.5015, 0.3333, 0.5546], ["Ga", 0.6662, 0.6654, 0.5554], ["Ga", 0.8339, 0.0008, 0.554], ["Ga", 0.6635, 0.1644, 0.5534], ["Ga", 0.8338, 0.501, 0.5533], ["Ga", 0.9988, 0.8329, 0.554], ["Ga", 1.0, 0.333, 0.5521], ["N", 0.0, 0.5, 0.5397], ["N", 0.1667, 0.8333, 0.5397], ["N", 0.0, 0.0, 0.5397], ["N", 0.1667, 0.3333, 0.5397], ["N", 0.3333, 0.6667, 0.5397], ["N", 0.3333, 0.1667, 0.5397], ["N", 0.5, 0.5, 0.5397], ["N", 0.6667, 0.8333, 0.5397], ["N", 0.5, 0.0, 0.5397], ["N", 0.6667, 0.3333, 0.5397], ["N", 0.8333, 0.6667, 0.5397], ["N", 0.8333, 0.1667, 0.5397], ["Ga", 0.0, 0.5, 0.4971], ["Ga", 0.1667, 0.8333, 0.4971], ["Ga", 0.0, 0.0, 0.4971], ["Ga", 0.1667, 0.3333, 0.4971], ["Ga", 0.3333, 0.6667, 0.4971], ["Ga", 0.3333, 0.1667, 0.4971], ["Ga", 0.5, 0.5, 0.4971], ["Ga", 0.6667, 0.8333, 0.4971], ["Ga", 0.5, 0.0, 0.4971], ["Ga", 0.6667, 0.3333, 0.4971], ["Ga", 0.8333, 0.6667, 0.4971], ["Ga", 0.8333, 0.1667, 0.4971], ["N", 0.1667, 0.6667, 0.4832], ["N", 0.3333, 1.0, 0.4832], ["N", 0.1667, 0.1667, 0.4832], ["N", 0.3333, 0.5, 0.4832], ["N", 0.5, 0.8333, 0.4832], ["N", 0.5, 0.3333, 0.4832], ["N", 0.6667, 0.6667, 0.4832], ["N", 0.8333, 1.0, 0.4832], ["N", 0.6667, 0.1667, 0.4832], ["N", 0.8333, 0.5, 0.4832], ["N", 0.0, 0.8333, 0.4832], ["N", 1.0, 0.3333, 0.4832], ["Ga", 0.1667, 0.6667, 0.4407], ["Ga", 0.3333, 1.0, 0.4407], ["Ga", 0.1667, 0.1667, 0.4407], ["Ga", 0.3333, 0.5, 0.4407], ["Ga", 0.5, 0.8333, 0.4407], ["Ga", 0.5, 0.3333, 0.4407], ["Ga", 0.6667, 0.6667, 0.4407], ["Ga", 0.8333, 1.0, 0.4407], ["Ga", 0.6667, 0.1667, 0.4407], ["Ga", 0.8333, 0.5, 0.4407], ["Ga", 0.0, 0.8333, 0.4407], ["Ga", 1.0, 0.3333, 0.4407], ["N", 0.0, 0.5, 0.4268], ["N", 0.1667, 0.8333, 0.4268], ["N", 0.0, 0.0, 0.4268], ["N", 0.1667, 0.3333, 0.4268], ["N", 0.3333, 0.6667, 0.4268], ["N", 0.3333, 0.1667, 0.4268], ["N", 0.5, 0.5, 0.4268], ["N", 0.6667, 0.8333, 0.4268], ["N", 0.5, 0.0, 0.4268], ["N", 0.6667, 0.3333, 0.4268], ["N", 0.8333, 0.6667, 0.4268], ["N", 0.8333, 0.1667, 0.4268], ["Ga", 0.0, 0.5, 0.3842], ["Ga", 0.1667, 0.8333, 0.3842], ["Ga", 0.0, 0.0, 0.3842], ["Ga", 0.1667, 0.3333, 0.3842], ["Ga", 0.3333, 0.6667, 0.3842], ["Ga", 0.3333, 0.1667, 0.3842], ["Ga", 0.5, 0.5, 0.3842], ["Ga", 0.6667, 0.8333, 0.3842], ["Ga", 0.5, 0.0, 0.3842], ["Ga", 0.6667, 0.3333, 0.3842], ["Ga", 0.8333, 0.6667, 0.3842], ["Ga", 0.8333, 0.1667, 0.3842], ["N", 0.1667, 0.6667, 0.3703], ["N", 0.3333, 1.0, 0.3703], ["N", 0.1667, 0.1667, 0.3703], ["N", 0.3333, 0.5, 0.3703], ["N", 0.5, 0.8333, 0.3703], ["N", 0.5, 0.3333, 0.3703], ["N", 0.6667, 0.6667, 0.3703], ["N", 0.8333, 1.0, 0.3703], ["N", 0.6667, 0.1667, 0.3703], ["N", 0.8333, 0.5, 0.3703], ["N", 0.0, 0.8333, 0.3703], ["N", 1.0, 0.3333, 0.3703], ["H", 0.3333, 1.0, 0.3481], ["H", 0.1667, 0.1667, 0.3481], ["H", 0.3333, 0.5, 0.3481], ["H", 0.5, 0.8333, 0.3481], ["H", 0.6667, 0.6667, 0.3481], ["H", 0.6667, 0.1667, 0.3481], ["H", 0.8333, 0.5, 0.3481], ["H", 0.0, 0.8333, 0.3481], ["H", 1.0, 0.3333, 0.3481], ["Ga", 0.9987, 0.4994, 0.9963], ["Ga", 0.1632, 0.8367, 0.9972], ["Ga", 0.0037, 0.0016, 0.0026], ["Ga", 0.181, 0.342, 0.0024], ["Ga", 0.3366, 0.6735, 0.998], ["Ga", 0.332, 0.1739, 0.0024], ["Ga", 0.5087, 0.5125, 0.9996], ["Ga", 0.6717, 0.8503, 0.9993], ["Ga", 0.4959, 0.0022, 0.9955], ["Ga", 0.6707, 0.336, 0.0052], ["Ga", 0.8384, 0.6754, 0.9992], ["Ga", 0.8503, 0.172, 0.9974], ["N", 0.1648, 0.6682, 0.0114], ["N", 0.3355, 0.0063, 0.0122], ["N", 0.1689, 0.1689, 0.0168], ["N", 0.3431, 0.5126, 0.0148], ["N", 0.4996, 0.8421, 0.0137], ["N", 0.5033, 0.3377, 0.0138], ["N", 0.6737, 0.6807, 0.0131], ["N", 0.8395, 0.0084, 0.015], ["N", 0.6723, 0.1671, 0.0101], ["N", 0.835, 0.5043, 0.0137], ["N", 0.0032, 0.8358, 0.0156], ["N", 0.0077, 0.3402, 0.0131], ["Ga", 0.1665, 0.6668, 0.0547], ["Ga", 0.3333, 0.9995, 0.0556], ["Ga", 0.1662, 0.1664, 0.058], ["Ga", 0.335, 0.5028, 0.0565], ["Ga", 0.4994, 0.8339, 0.0557], ["Ga", 0.4993, 0.3343, 0.0572], ["Ga", 0.6683, 0.6696, 0.0557], ["Ga", 0.8337, 0.0008, 0.0567], ["Ga", 0.667, 0.1639, 0.0557], ["Ga", 0.8358, 0.5028, 0.0565], ["Ga", 0.0008, 0.8335, 0.0568], ["Ga", 0.0007, 0.3346, 0.0558], ["N", 0.0, 0.5, 0.0704], ["N", 0.1667, 0.8333, 0.0704], ["N", 0.0, 0.0, 0.0704], ["N", 0.1667, 0.3333, 0.0704], ["N", 0.3333, 0.6667, 0.0704], ["N", 0.3333, 0.1667, 0.0704], ["N", 0.5, 0.5, 0.0704], ["N", 0.6667, 0.8333, 0.0704], ["N", 0.5, 0.0, 0.0704], ["N", 0.6667, 0.3333, 0.0704], ["N", 0.8333, 0.6667, 0.0704], ["N", 0.8333, 0.1667, 0.0704], ["Ga", 0.0, 0.5, 0.1129], ["Ga", 0.1667, 0.8333, 0.1129], ["Ga", 0.0, 0.0, 0.1129], ["Ga", 0.1667, 0.3333, 0.1129], ["Ga", 0.3333, 0.6667, 0.1129], ["Ga", 0.3333, 0.1667, 0.1129], ["Ga", 0.5, 0.5, 0.1129], ["Ga", 0.6667, 0.8333, 0.1129], ["Ga", 0.5, 0.0, 0.1129], ["Ga", 0.6667, 0.3333, 0.1129], ["Ga", 0.8333, 0.6667, 0.1129], ["Ga", 0.8333, 0.1667, 0.1129], ["N", 0.1667, 0.6667, 0.1269], ["N", 0.3333, 1.0, 0.1269], ["N", 0.1667, 0.1667, 0.1269], ["N", 0.3333, 0.5, 0.1269], ["N", 0.5, 0.8333, 0.1269], ["N", 0.5, 0.3333, 0.1269], ["N", 0.6667, 0.6667, 0.1269], ["N", 0.8333, 1.0, 0.1269], ["N", 0.6667, 0.1667, 0.1269], ["N", 0.8333, 0.5, 0.1269], ["N", 0.0, 0.8333, 0.1269], ["N", 1.0, 0.3333, 0.1269], ["Ga", 0.1667, 0.6667, 0.1694], ["Ga", 0.3333, 1.0, 0.1694], ["Ga", 0.1667, 0.1667, 0.1694], ["Ga", 0.3333, 0.5, 0.1694], ["Ga", 0.5, 0.8333, 0.1694], ["Ga", 0.5, 0.3333, 0.1694], ["Ga", 0.6667, 0.6667, 0.1694], ["Ga", 0.8333, 1.0, 0.1694], ["Ga", 0.6667, 0.1667, 0.1694], ["Ga", 0.8333, 0.5, 0.1694], ["Ga", 0.0, 0.8333, 0.1694], ["Ga", 1.0, 0.3333, 0.1694], ["N", 0.0, 0.5, 0.1833], ["N", 0.1667, 0.8333, 0.1833], ["N", 0.0, 0.0, 0.1833], ["N", 0.1667, 0.3333, 0.1833], ["N", 0.3333, 0.6667, 0.1833], ["N", 0.3333, 0.1667, 0.1833], ["N", 0.5, 0.5, 0.1833], ["N", 0.6667, 0.8333, 0.1833], ["N", 0.5, 0.0, 0.1833], ["N", 0.6667, 0.3333, 0.1833], ["N", 0.8333, 0.6667, 0.1833], ["N", 0.8333, 0.1667, 0.1833], ["Ga", 0.0, 0.5, 0.2259], ["Ga", 0.1667, 0.8333, 0.2259], ["Ga", 0.0, 0.0, 0.2259], ["Ga", 0.1667, 0.3333, 0.2259], ["Ga", 0.3333, 0.6667, 0.2259], ["Ga", 0.3333, 0.1667, 0.2259], ["Ga", 0.5, 0.5, 0.2259], ["Ga", 0.6667, 0.8333, 0.2259], ["Ga", 0.5, 0.0, 0.2259], ["Ga", 0.6667, 0.3333, 0.2259], ["Ga", 0.8333, 0.6667, 0.2259], ["Ga", 0.8333, 0.1667, 0.2259], ["N", 0.1667, 0.6667, 0.2398], ["N", 0.3333, 1.0, 0.2398], ["N", 0.1667, 0.1667, 0.2398], ["N", 0.3333, 0.5, 0.2398], ["N", 0.5, 0.8333, 0.2398], ["N", 0.5, 0.3333, 0.2398], ["N", 0.6667, 0.6667, 0.2398], ["N", 0.8333, 1.0, 0.2398], ["N", 0.6667, 0.1667, 0.2398], ["N", 0.8333, 0.5, 0.2398], ["N", 0.0, 0.8333, 0.2398], ["N", 1.0, 0.3333, 0.2398], ["H", 0.3333, 1.0, 0.262], ["H", 0.1667, 0.1667, 0.262], ["H", 0.3333, 0.5, 0.262], ["H", 0.5, 0.8333, 0.262], ["H", 0.6667, 0.6667, 0.262], ["H", 0.6667, 0.1667, 0.262], ["H", 0.8333, 0.5, 0.262], ["H", 0.0, 0.8333, 0.262], ["H", 1.0, 0.3333, 0.262], ["N", 0.5831, 0.2341, 0.8365], ["N", 0.0549, 0.5338, 0.8001], ["N", 0.3959, 0.2346, 0.8762], ["N", 0.6747, 0.7165, 0.6855], ["N", 0.2359, 0.3641, 0.8669], ["N", 0.6497, 0.1662, 0.6875], ["Si", 0.7903, 0.8072, 0.7153], ["Si", 0.5665, 0.4418, 0.7234], ["Si", 0.792, 0.3989, 0.7619], ["N", 0.5095, 0.4992, 0.9596], ["N", 0.4679, 0.2736, 0.7863], ["N", 0.6995, 0.5209, 0.8199], ["N", 0.8596, 0.6982, 0.7105], ["Si", 0.8151, 0.953, 0.7735], ["N", 0.2267, 0.7506, 0.912], ["Si", 0.1016, 0.6892, 0.8852], ["N", 0.4266, 0.6608, 0.6507], ["Si", 0.8826, 0.5656, 0.9396], ["N", 0.4945, 0.808, 0.9093], ["Si", 0.7793, 0.056, 0.9374], ["N", 0.2013, 0.523, 0.7444], ["N", 0.7169, 0.4454, 0.9272], ["Si", 0.35, 0.2101, 0.7562], ["N", 0.5096, 0.8421, 0.7001], ["N", 0.9505, 0.8656, 0.9092], ["Si", 0.0927, 0.2033, 0.7768], ["N", 0.2576, 0.5056, 0.8131], ["N", 0.9453, 0.4647, 0.956], ["Si", 0.551, 0.1339, 0.9274], ["N", 0.9428, 0.6041, 0.9038], ["Si", 0.5669, 0.1853, 0.7192], ["N", 0.3781, 0.7013, 0.958], ["N", 0.8211, 0.329, 0.6379], ["N", 0.5201, 0.7702, 0.8172], ["Si", 0.002, 0.0072, 0.8257], ["N", 0.2432, 0.031, 0.7569], ["Si", 0.0178, 0.6695, 0.668], ["N", 0.65, 0.9853, 0.8521], ["Si", 0.323, 0.2467, 0.6678], ["N", 0.2265, 0.3123, 0.9649], ["Si", 0.7485, 0.6063, 0.682], ["N", 0.5189, 0.5672, 0.7869], ["Si", 0.4724, 0.1407, 0.809], ["Si", 0.7274, 0.3856, 0.8308], ["Si", 0.2027, 0.887, 0.8306], ["N", 0.943, 0.5265, 0.7446], ["Si", 0.6616, 0.605, 0.8498], ["N", 0.4091, 0.406, 0.6529], ["N", 0.1222, 0.1855, 0.8138], ["Si", 0.1767, 0.6122, 0.8264], ["Si", 0.1797, 0.8925, 0.7316], ["Si", 0.8088, 0.2681, 0.6715], ["N", 0.0011, 0.9996, 0.8632], ["Si", 0.6226, 0.0801, 0.7613], ["N", 0.8606, 0.6337, 0.6532], ["N", 0.3154, 0.1142, 0.6497], ["N", 0.7467, 0.0463, 0.7644], ["Si", 0.4659, 0.1385, 0.8631], ["N", 0.9064, 0.9715, 0.7037], ["Si", 0.0819, 0.9426, 0.7747], ["Si", 0.4158, 0.8406, 0.7308], ["Si", 0.513, 0.8539, 0.9454], ["N", 0.7704, 0.9888, 0.9038], ["N", 0.6718, 0.9301, 0.962], ["Si", 0.4399, 0.846, 0.7978], ["N", 0.1474, 0.8025, 0.6491], ["N", 0.1175, 0.8233, 0.8638], ["Si", 0.3191, 0.1946, 0.9102], ["N", 0.0251, 0.8023, 0.7529], ["Si", 0.0846, 0.1715, 0.9482], ["Si", 0.4321, 0.4069, 0.8737], ["Si", 0.2913, 0.4409, 0.7317], ["N", 0.8765, 0.694, 0.9592], ["Si", 0.2754, 0.9529, 0.664], ["Si", 0.9943, 0.8594, 0.9455], ["Si", 0.1502, 0.4828, 0.7794], ["N", 0.689, 0.2466, 0.7459], ["N", 0.9188, 0.2028, 0.6774], ["N", 0.6422, 0.5035, 0.878], ["Si", 0.269, 0.9038, 0.931], ["N", 0.7291, 0.7787, 0.8596], ["N", 0.5289, 0.0752, 0.8918], ["Si", 0.1009, 0.3027, 0.6774], ["Si", 0.0896, 0.9385, 0.885], ["Si", 0.0614, 0.0108, 0.685], ["Si", 0.9029, 0.3187, 0.9348], ["Si", 0.5921, 0.4632, 0.7894], ["Si", 0.1056, 0.5905, 0.725], ["N", 0.2365, 0.0116, 0.9083], ["Si", 0.7749, 0.4898, 0.8907], ["N", 0.9884, 0.3408, 0.9007], ["N", 0.455, 0.2591, 0.7248], ["N", 0.9867, 0.3136, 0.8386], ["N", 0.8286, 0.9359, 0.8114], ["N", 0.4622, 0.2224, 0.9369], ["Si", 0.8473, 0.9033, 0.8854], ["N", 0.4763, 0.5354, 0.7312], ["Si", 0.5605, 0.765, 0.6741], ["N", 0.0825, 0.9157, 0.811], ["N", 0.151, 0.866, 0.9575], ["N", 0.158, 0.399, 0.6458], ["N", 0.9679, 0.9869, 0.6519], ["Si", 0.4413, 0.5918, 0.8167], ["N", 0.4537, 0.7725, 0.7618], ["N", 0.235, 0.7719, 0.7282], ["Si", 0.6832, 0.8755, 0.8348], ["N", 0.2407, 0.4395, 0.6962], ["N", 0.4875, 0.0184, 0.7329], ["Si", 0.3236, 0.6742, 0.9209], ["N", 0.4492, 0.9766, 0.9489], ["N", 0.1736, 0.9485, 0.696], ["N", 0.0215, 0.309, 0.7784], ["N", 0.7903, 0.3491, 0.7984], ["Si", 0.5505, 0.4054, 0.9349], ["N", 0.9951, 0.0318, 0.7667], ["N", 0.1668, 0.1906, 0.6844], ["N", 0.5067, 0.0232, 0.7909], ["N", 0.0401, 0.5639, 0.69], ["Si", 0.1509, 0.3248, 0.8352], ["N", 0.2743, 0.7839, 0.8164], ["Si", 0.5632, 0.9886, 0.6773], ["Si", 0.1535, 0.3487, 0.8989], ["N", 0.6799, 0.942, 0.6582], ["N", 0.2559, 0.4993, 0.9202], ["Si", 0.3501, 0.4467, 0.9422], ["N", 0.4192, 0.4005, 0.9126], ["N", 0.1524, 0.2021, 0.9142], ["N", 0.4324, 0.9595, 0.6545], ["N", 0.8219, 0.4142, 0.8628], ["N", 0.3493, 0.0413, 0.8352], ["Si", 0.5466, 0.6776, 0.7574], ["Si", 0.8858, 0.6449, 0.7431], ["Si", 0.941, 0.3513, 0.8054], ["N", 0.7243, 0.7934, 0.7502], ["N", 0.6465, 0.444, 0.6928], ["N", 0.0093, 0.0063, 0.9619], ["N", 0.1151, 0.5742, 0.8617], ["Si", 0.8534, 0.0183, 0.6718], ["N", 0.7042, 0.5016, 0.7572], ["N", 0.7244, 0.1849, 0.9355], ["Si", 0.6025, 0.9592, 0.886], ["Si", 0.9699, 0.4041, 0.8674], ["Si", 0.3215, 0.4945, 0.6626], ["N", 0.9356, 0.1943, 0.9535], ["N", 0.4817, 0.5302, 0.8461], ["N", 0.2447, 0.2921, 0.7543]]}, "definitions": "The barrier for holes is the channel's valence edge less the insulator's, and that for electrons is the insulator's conduction edge less the channel's. By our own rule, the glass's valence edge passes over one filled level for every 20 anions, which in oxides usually puts it 0.2 to 0.7 eV under the highest, and with nitrogen can put it further. Its conduction edge passes over up to as many empty levels that are spread over fewer than ten atoms.", "run_times": ["r²SCAN and HSE06 on the channel's crystal (4 atoms): 11 s on 16 vCPUs (Intel Xeon).", "melt, quench and vibrations of the glass with PET-MAD, 6 runs (133 atoms): 1,193 to 2,616 s each on 4 vCPUs (AMD EPYC, Intel Xeon).", "r²SCAN relaxation of the glass in the DFT code, 4 runs (133 atoms): 79 to 290 s each on 16 vCPUs (AMD EPYC, Intel Xeon).", "levels of the glass in the DFT code, once with HSE06 and twice with dielectric-dependent PBE0, 4 runs (133 atoms): 159 to 554 s each on 16 vCPUs (AMD EPYC).", "r²SCAN relaxation of the glass in the DFT code, with no result, 2 runs: 426 to 489 s each on 16 vCPUs (AMD EPYC, Intel Xeon).", "melt and quench of the insulator on the channel with PET-MAD, 10 runs (314 atoms): 800 to 1,929 s each on 16 vCPUs (AMD EPYC, Intel Xeon).", "r²SCAN relaxation of the stack in the DFT code, 10 runs (404 atoms): 319 to 2,938 s each on 16 vCPUs (AMD EPYC, Intel Xeon)."]}